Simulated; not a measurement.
{"material": "amorphous La₄₈Al₂₃Si₁₉Hf₁₀ oxide", "family": "amorphous high-κ oxides", "design": {"base": "La", "second": "Si", "second_percent": 19, "third": "Hf", "third_percent": 10, "fourth": "Al", "fourth_percent": 23, "nitrogen": 0}, "nominal_atomic_percent": {"Al": 8.7, "Hf": 3.78, "La": 18.15, "O": 62.19, "Si": 7.18}, "method": "One cell of this glass, which learned potentials quenched from the melt and DFT then relaxed. One cell's values scatter about the glass's. Springs kept the hot anions from pairing. So fast a quench leaves more disorder than a real glass has, and the composition may really crystallise or unmix. VASP then calculated the cells in r²SCAN+rVV10 at one k-point, without spin. A cell counts as relaxed if no force is over 0.15 eV/Å. A learned potential proposes how the ions follow a strain or a field, and directions in which it slides are pinned. That can leave one cell's modulus a fifth too high. The moduli are Voigt's averages, an upper bound. Neighbours are counted within 1.32 times the cation's usual distance to its three nearest anions, and their means are over the cations. The mean bond length averages each kind of bond's median. The formation energy is from the elements' crystals and molecules, whose runs had their own cutoff and k-meshes, with no correction. The electrons' responses are plain r²SCAN's. The spectrum is of independent electrons on a finer mesh, with the empty bands raised by HSE06's shift. Tauc's line is fitted where α is 30,000 to 200,000 per cm, and no gap is given where it ends well below the cells' lowest transitions. The index is at 633 nm, from ε∞ in a finite field, with that spectrum's dispersion.", "check_against_measurements": {"summary": "Against measurements on dense films and bulk glasses of oxides and oxynitrides, this method's mean error, and its root-mean-square error in a change, were: density 1% low and 5% (45 cases); Young's modulus 18% low and 21% (29 cases); index 1% high and 3% (34 cases); dielectric constant κ 3% low and 37% (76 cases); Tauc gap 13% low and 23% (31 cases, and 1 with no value). Over amorphous materials of all sorts, they were 1% high and 2% for 50 bond lengths, and 1% high and 13% for 53 coordination numbers. No formation energy or thermal conductivity was compared.", "properties": {"density": {"bar": "met", "least_change_taken_as_resolved": "12%"}, "Young's modulus": {"bar": "missed, with an error in a change of 21% (23% among films), against a bar of 11% and 64% for predicting no change", "least_change_taken_as_resolved": "26%"}, "refractive index": {"bar": "missed, with an error in a change of 4.1% among films, against a bar of 3.5% and 19% for predicting no change", "least_change_taken_as_resolved": "7%"}, "dielectric constant κ": {"bar": "missed, with an error in a change of 37% (45% among films), against a bar of 15% and 90% for predicting no change", "least_change_taken_as_resolved": "57%"}, "Tauc gap": {"bar": "missed, with an error in a change of 23%, against a bar of 9% and 39% for predicting no change", "least_change_taken_as_resolved": "26%"}, "mean bond length": {"bar": "missed, with an error in a change of 2.7% among films, against a bar of 2% and 22% for predicting no change", "least_change_taken_as_resolved": "4%"}, "mean coordination number": {"bar": "missed, with an error in a change of 13% (15% among films), against a bar of 10% and 69% for predicting no change", "least_change_taken_as_resolved": "17%"}}}, "known_limit": "In the comparison with measurements, five of nine films with much La or Zr had a calculated κ of 1.6 to 1.8 times the measured one, though two of LaLuO₃ had a third too little. So a rise in κ that comes from adding either may not be real.", "atoms_in_the_cell": {"Al": 9, "Hf": 4, "La": 17, "O": 61, "Si": 7}, "density_g_per_cm3": 5.423, "youngs_modulus_gpa": 98.646, "mean_coordination": 5.757, "mean_bond_length_angstrom": 2.231, "formation_energy_ev_per_atom": -3.493, "static_dielectric_constant": 15.718, "refractive_index": 1.893, "tauc_gap_ev": 5.706, "bulk_modulus_gpa": 77.775, "shear_modulus_gpa": 38.276, "electronic_dielectric_constant": 3.502, "hse06_gap_between_levels_at_gamma_ev": 5.328, "failures": [], "structure_from_the_learned_potential": {"cubic_cell_side_angstrom": 11.118, "positions_angstrom": {"Al": [[3.835, 10.257, 4.581], [1.607, 9.329, 2.711], [9.321, 8.1, 9.215], [2.482, 3.363, 0.698], [4.757, 4.522, 2.158], [8.684, 6.697, 4.632], [2.908, 0.125, 7.371], [7.116, 0.202, 11.046], [10.324, 7.72, 2.41]], "Hf": [[5.838, 10.576, 7.746], [7.974, 3.493, 0.415], [1.862, 6.331, 1.137], [1.62, 5.654, 4.996]], "La": [[3.069, 2.557, 4.295], [0.48, 9.094, 5.768], [6.209, 2.549, 8.732], [9.784, 0.505, 8.845], [1.332, 9.252, 10.138], [10.389, 4.152, 9.435], [0.03, 1.828, 6.097], [10.386, 0.536, 1.275], [10.663, 4.182, 2.535], [3.569, 7.923, 7.369], [2.67, 3.409, 8.029], [7.47, 6.706, 1.203], [7.102, 9.451, 3.43], [5.78, 1.635, 2.349], [5.658, 5.423, 5.102], [4.744, 9.296, 10.781], [6.825, 6.489, 8.569]], "O": [[4.63, 8.751, 4.017], [6.721, 3.717, 6.698], [1.434, 1.887, 1.249], [2.161, 10.243, 4.085], [4.296, 4.841, 9.176], [6.4, 10.679, 1.391], [2.875, 8.116, 2.081], [9.335, 3.341, 7.33], [8.79, 11.039, 10.852], [4.493, 0.599, 3.912], [6.018, 10.82, 9.802], [0.185, 7.26, 0.967], [0.052, 6.329, 6.178], [0.51, 2.539, 8.269], [7.552, 0.705, 3.834], [6.35, 4.411, 1.395], [8.342, 8.424, 7.771], [2.508, 1.742, 6.359], [0.787, 9.995, 1.352], [5.504, 6.698, 10.583], [3.066, 9.972, 8.763], [1.587, 5.589, 2.967], [8.828, 8.559, 2.118], [3.677, 5.055, 0.646], [8.524, 2.559, 2.304], [9.583, 10.495, 6.56], [10.369, 9.435, 9.384], [1.242, 5.274, 8.291], [8.66, 2.99, 4.881], [8.115, 7.552, 10.307], [2.909, 7.008, 10.431], [7.664, 4.294, 9.707], [5.287, 6.506, 6.957], [5.538, 8.173, 1.731], [4.416, 6.148, 2.983], [9.851, 6.249, 3.381], [1.147, 10.888, 7.029], [2.8, 2.383, 10.352], [0.787, 0.469, 10.28], [0.334, 8.44, 3.505], [6.938, 9.84, 6.064], [5.177, 3.631, 3.746], [3.687, 3.05, 1.938], [3.156, 10.997, 0.29], [5.519, 8.709, 8.491], [10.227, 1.246, 3.728], [9.199, 5.007, 0.932], [7.135, 6.916, 3.823], [4.009, 10.166, 6.332], [4.497, 1.067, 7.904], [10.156, 6.585, 8.697], [6.701, 1.928, 0.009], [7.419, 0.784, 7.993], [1.157, 7.938, 7.924], [1.126, 4.524, 0.527], [0.761, 3.637, 4.659], [2.414, 7.422, 5.373], [9.658, 2.481, 10.826], [8.333, 5.442, 5.825], [8.998, 8.358, 5.232], [3.137, 4.593, 5.71]], "Si": [[8.272, 3.855, 6.244], [8.44, 9.348, 6.438], [2.097, 1.036, 11.067], [8.704, 1.8, 3.754], [4.368, 7.762, 2.755], [0.384, 6.533, 7.763], [4.145, 5.869, 10.392]]}}, "structure_relaxed_by_dft": {"cubic_cell_side_angstrom": 11.12, "positions_angstrom": {"Al": [[3.832, 10.26, 4.584], [1.606, 9.334, 2.71], [9.325, 8.095, 9.227], [2.479, 3.37, 0.697], [4.757, 4.526, 2.16], [8.7, 6.698, 4.636], [2.902, 0.127, 7.379], [7.105, 0.201, 11.038], [10.333, 7.728, 2.403]], "Hf": [[5.819, 10.584, 7.755], [7.973, 3.498, 0.41], [1.867, 6.337, 1.133], [1.623, 5.658, 4.988]], "La": [[3.082, 2.567, 4.302], [0.479, 9.093, 5.769], [6.184, 2.56, 8.747], [9.79, 0.5, 8.841], [1.331, 9.253, 10.135], [10.397, 4.149, 9.444], [0.031, 1.848, 6.088], [10.379, 0.536, 1.269], [10.672, 4.177, 2.523], [3.582, 7.93, 7.354], [2.665, 3.397, 8.023], [7.469, 6.703, 1.212], [7.089, 9.44, 3.441], [5.799, 1.636, 2.356], [5.682, 5.417, 5.099], [4.746, 9.294, 10.792], [6.829, 6.492, 8.575]], "O": [[4.631, 8.751, 4.031], [6.72, 3.715, 6.71], [1.434, 1.894, 1.255], [2.159, 10.248, 4.087], [4.297, 4.837, 9.176], [6.396, 10.683, 1.387], [2.874, 8.122, 2.08], [9.346, 3.337, 7.332], [8.78, 11.043, 10.841], [4.502, 0.597, 3.913], [5.995, 10.838, 9.803], [0.192, 7.272, 0.959], [0.049, 6.353, 6.16], [0.519, 2.533, 8.272], [7.58, 0.68, 3.815], [6.351, 4.417, 1.391], [8.347, 8.436, 7.788], [2.5, 1.731, 6.35], [0.772, 9.997, 1.356], [5.515, 6.691, 10.592], [3.094, 9.985, 8.769], [1.592, 5.602, 2.963], [8.828, 8.571, 2.139], [3.672, 5.057, 0.645], [8.521, 2.562, 2.299], [9.582, 10.504, 6.569], [10.371, 9.432, 9.392], [1.241, 5.264, 8.265], [8.652, 2.976, 4.889], [8.12, 7.54, 10.315], [2.923, 7.026, 10.426], [7.675, 4.297, 9.702], [5.282, 6.494, 6.957], [5.538, 8.169, 1.74], [4.414, 6.142, 2.987], [9.853, 6.253, 3.371], [1.143, 10.883, 7.04], [2.806, 2.378, 10.359], [0.788, 0.471, 10.281], [0.34, 8.437, 3.507], [6.933, 9.843, 6.078], [5.187, 3.627, 3.742], [3.684, 3.06, 1.941], [3.147, 10.983, 0.304], [5.528, 8.704, 8.499], [10.249, 1.264, 3.717], [9.197, 5.009, 0.936], [7.142, 6.913, 3.829], [4.007, 10.182, 6.335], [4.48, 1.094, 7.906], [10.155, 6.582, 8.693], [6.703, 1.931, 0.002], [7.4, 0.786, 8.009], [1.173, 7.931, 7.932], [1.119, 4.527, 0.521], [0.761, 3.651, 4.66], [2.422, 7.428, 5.372], [9.66, 2.483, 10.841], [8.331, 5.44, 5.822], [9.001, 8.36, 5.239], [3.144, 4.593, 5.705]], "Si": [[8.274, 3.85, 6.251], [8.44, 9.352, 6.446], [2.099, 1.033, 11.08], [8.715, 1.8, 3.749], [4.363, 7.761, 2.764], [0.382, 6.532, 7.753], [4.147, 5.872, 10.395]]}}, "run_times": ["melt and quench on the learned potential PET-MAD-S 1.6 (with VASP's single points, to correct its pressure), 6 runs (98 to 100 atoms): 6,360 to 8,904 s each on 4 vCPUs (AMD EPYC).", "r²SCAN+rVV10 relaxation in VASP, 6 runs (98 to 100 atoms): 415 to 1,599 s each on 16 vCPUs (AMD EPYC, Intel Xeon).", "r²SCAN response to a field in VASP, 4 runs (98 to 100 atoms): 982 to 1,841 s each on 16 vCPUs (AMD EPYC, Intel Xeon).", "r²SCAN+rVV10 force constants in VASP, 4 runs (98 to 100 atoms): 721 to 1,273 s each on 16 vCPUs (AMD EPYC, Intel Xeon).", "r²SCAN+rVV10 elastic constants in VASP, 6 runs (98 to 100 atoms): 1,137 to 3,450 s each on 16 vCPUs (AMD EPYC, Intel Xeon).", "HSE06 levels in VASP, 4 runs (98 to 100 atoms): 229 to 399 s each on 16 vCPUs (AMD EPYC, Intel Xeon).", "r²SCAN optical spectrum in VASP, 4 runs (98 to 100 atoms): 582 to 848 s each on 16 vCPUs (AMD EPYC, Intel Xeon)."]}